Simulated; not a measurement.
{"formula": "PrV2Al20", "space_group": "Fd-3m", "property": "vacancy", "of": {"defect": "Al vacancy", "site": ["Al", "16c", 0, 0, 0], "charge": 0}, "method": {"name": "r²SCAN supercell, relaxed in a fixed cell", "program": "our DFT code", "known_error": "In 25 pure metals the vacancy's energy was 0.3 eV from the measured one on average and up to 1.1 eV off; no alloy or metallic compound was checked, and of magnetic compounds only two oxides, whose O vacancies were 0.3 and 0.9 eV too high."}, "notes": ["It is in a supercell of 92 atoms that repeats every 10.2 Å.", "The 4f electrons of Pr are held in the core, so their moments are left out, and their number can't change beside a vacancy.", "In the compound the chemical potential of Al is at most its element's, and wherever it is lower, the vacancy costs less by as much.", "An element's sites are numbered in the order in which the structure lists them.", "The remaining notes are on the crystal's structure and ground state.", "Pr is calculated as trivalent, with its 4f electrons held in the core, so their moment and levels are left out. Its PAW file is pslibrary's, regenerated with an added f projector that was set by agreement with VASP."], "values": {"formation_energy_with_its_atom_put_in_its_element_eV": 0.34, "the_same_with_no_atom_moved_eV": 0.36, "element_as": "fcc Al (space group Fm-3m)", "change_of_net_moment_without_4f_moments_muB": 0.0}, "structure": {"origin_choice": 2, "cell": {"a": 14.465}, "sites": [["Pr", "8a", 0.125, 0.125, 0.125], ["V", "16d", 0.5, 0.5, 0.5], ["Al", "16c", 0, 0, 0], ["Al", "48f", 0.4872, 0.125, 0.125], ["Al", "96g", 0.0584, 0.0584, 0.3269]], "relaxed_in": "r²SCAN", "starting_structure": "a calculated one from the Materials Project"}, "ground_state": {"method": "r²SCAN", "program": "our DFT code", "energy_above_hull_meV_per_atom": 0, "magnetic_order_without_4f_moments": "none"}, "notes_on_the_results": {"notes": ["Of the sites that DFT relaxed, the cheapest is Al1.", "Relaxing moves the nearest atoms: 12 Al by under 0.01 Å; 2 Pr by 0.01 Å inwards.", "A learned potential (PET-OMat) gave DFT its first guesses, and found no other low minimum by pushing the atoms around this vacancy. Also relaxed: Al3, 0.33 eV higher (its largest move is V's 0.12 Å); Al2, 0.56 eV higher (its largest move is Al's 0.11 Å). That comparison is only on the relaxation's coarser k-points."]}, "run_times": {"this_property": ["The learned potential PET-OMat, relaxations of a supercell with a vacancy (91 atoms, 3 defect positions): 78 s on 16 vCPUs (AMD EPYC).", "Our DFT code, r²SCAN relaxation in a fixed cell, 4 runs (18 k-points, 4 steps): from 46 s (91 atoms) to 1.7 min (92 atoms) on 16 vCPUs, summing to 4.3 min.", "Our DFT code, r²SCAN single point, 11 runs: from 16 s (91 atoms, 18 k-points) to 2.8 min (91 atoms, 18 k-points, spin-polarised) on 16 vCPUs, summing to 13 min.", "Our DFT code, r²SCAN single point (46 atoms, 36 k-points): 42 s on 4 vCPUs (Intel Xeon).", "Together these used 5.1 vCPU-hours.", "Its runs, timed or not, include those on the perfect crystal, but not any shared ones behind its element's energy."]}}